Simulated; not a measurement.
{"formula": "Gd2Zr2O7", "space_group": "C2/m", "property": "infrared spectrum", "method": {"name": "r²SCAN, from the harmonic vibrations at Γ and the Born charges, with those charges from Berry phases, and with the electronic permittivity in HSE06", "program": "dft", "known_error": "In our tests of r²SCAN on 200 measured infrared and Raman lines of 41 crystals, half of the frequencies were within 1.6% and nine in ten within 7%, soft ones worst, but no intensity was compared with a measurement; none of those tests was on a magnet."}, "notes": ["In our tests HSE06's electronic permittivity was 5% below the measured one in MnO, and 7 to 25% below PBEsol+U's in four oxides.", "By symmetry, the optical modes are 8Ag + 7Bg, seen in Raman spectra alone; and 6Au + 9Bu, seen in infrared spectra alone.", "Only a few kinds of bond are examined in naming a mode's motion, so it may also stretch others.", "The lines are at their harmonic, transverse frequencies. Stability away from Γ wasn't calculated. Intensities are areas, averaged over directions and for a mole of the formula as it's written. A relative one has the largest as 100, and is null where symmetry forbids the line. Brackets give the direction of the field that is absorbed. Only the main shares of the kinetic energy are given.", "The remaining notes are on the crystal's structure and ground state.", "The gap in r²SCAN is typically 20 to 30% too narrow, by our tests.", "r²SCAN can choose the wrong magnetic order, or give one to a crystal that really has none."], "caution": "The crystal's structure or ground state is in some doubt; see the notes after the results.", "structure": {"cell": {"a": 7.002, "b": 9.578, "c": 5.59, "beta": 99.97}, "sites": [["Gd", "4g", 0, 0.3083, 0], ["Zr", "4i", 0.256, 0, 0.4012], ["O", "2c", 0, 0, 0.5], ["O", "4i", 0.4423, 0, 0.7279], ["O", "8j", 0.2327, 0.1719, 0.2023]], "relaxed_in": "r²SCAN", "starting_structure": "a calculated one from the Alexandria database"}, "values": {"infrared_active_lines": 15, "strongest_line_cm-1": 502, "its_intensity_km_per_mol": 2478, "total_intensity_km_per_mol": 11582, "highest_polar_longitudinal_frequency_cm-1": 893, "lines": [{"frequency_cm-1": 73, "symmetry": "Bg", "relative_intensity": null, "raman_active": true, "kinetic_energy": "O 55%, Zr 40%"}, {"frequency_cm-1": 111, "symmetry": "Bg", "relative_intensity": null, "raman_active": true, "kinetic_energy": "Gd 95%"}, {"frequency_cm-1": 117, "symmetry": "Bu (⊥ b)", "relative_intensity": 3, "raman_active": false, "kinetic_energy": "O 54%, Gd 23%, Zr 23%"}, {"frequency_cm-1": 131, "symmetry": "Au (∥ b)", "relative_intensity": 4, "raman_active": false, "kinetic_energy": "O 73%, Gd 19%"}, {"frequency_cm-1": 136, "symmetry": "Ag", "relative_intensity": null, "raman_active": true, "kinetic_energy": "Gd 79%"}, {"frequency_cm-1": 142, "symmetry": "Bu (⊥ b)", "relative_intensity": 1, "raman_active": false, "kinetic_energy": "Zr 41%, O 32%, Gd 27%"}, {"frequency_cm-1": 156, "symmetry": "Bg", "relative_intensity": null, "raman_active": true, "kinetic_energy": "Gd 79%, O 17%"}, {"frequency_cm-1": 179, "symmetry": "Au (∥ b)", "relative_intensity": 0, "raman_active": false, "kinetic_energy": "O 96%"}, {"frequency_cm-1": 213, "symmetry": "Ag", "relative_intensity": null, "raman_active": true, "kinetic_energy": "Zr 56%, O 28%, Gd 16%"}, {"frequency_cm-1": 216, "symmetry": "Bu (⊥ b)", "relative_intensity": 5, "raman_active": false, "kinetic_energy": "O 85%"}, {"frequency_cm-1": 226, "symmetry": "Au (∥ b)", "relative_intensity": 4, "raman_active": false, "kinetic_energy": "O 39%, Zr 36%, Gd 25%"}, {"frequency_cm-1": 240, "symmetry": "Bu (⊥ b)", "relative_intensity": 22, "raman_active": false, "kinetic_energy": "O 46%, Gd 34%, Zr 20%"}, {"frequency_cm-1": 273, "symmetry": "Ag", "relative_intensity": null, "raman_active": true, "kinetic_energy": "O 68%, Zr 31%"}, {"frequency_cm-1": 281, "symmetry": "Bg", "relative_intensity": null, "raman_active": true, "kinetic_energy": "O 46%, Zr 40%"}, {"frequency_cm-1": 302, "symmetry": "Ag", "relative_intensity": null, "raman_active": true, "kinetic_energy": "Zr 62%, O 37%", "motion": "stretches Zr–O"}, {"frequency_cm-1": 306, "symmetry": "Bu (⊥ b)", "relative_intensity": 62, "raman_active": false, "kinetic_energy": "O 81%", "motion": "stretches Zr–O"}, {"frequency_cm-1": 320, "symmetry": "Au (∥ b)", "relative_intensity": 19, "raman_active": false, "kinetic_energy": "O 92%"}, {"frequency_cm-1": 321, "symmetry": "Bg", "relative_intensity": null, "raman_active": true, "kinetic_energy": "O 92%"}, {"frequency_cm-1": 338, "symmetry": "Ag", "relative_intensity": null, "raman_active": true, "kinetic_energy": "O 82%, Zr 16%"}, {"frequency_cm-1": 363, "symmetry": "Bu (⊥ b)", "relative_intensity": 44, "raman_active": false, "kinetic_energy": "O 94%"}, {"frequency_cm-1": 382, "symmetry": "Bg", "relative_intensity": null, "raman_active": true, "kinetic_energy": "O 98%"}, {"frequency_cm-1": 442, "symmetry": "Ag", "relative_intensity": null, "raman_active": true, "kinetic_energy": "O 90%"}, {"frequency_cm-1": 487, "symmetry": "Au (∥ b)", "relative_intensity": 43, "raman_active": false, "kinetic_energy": "O 88%"}, {"frequency_cm-1": 502, "symmetry": "Bu (⊥ b)", "relative_intensity": 100, "raman_active": false, "kinetic_energy": "O 79%, Zr 21%", "motion": "stretches Zr–O"}, {"frequency_cm-1": 570, "symmetry": "Ag", "relative_intensity": null, "raman_active": true, "kinetic_energy": "O 91%", "motion": "stretches Zr–O"}, {"frequency_cm-1": 594, "symmetry": "Bu (⊥ b)", "relative_intensity": 50, "raman_active": false, "kinetic_energy": "O 95%", "motion": "stretches Zr–O"}, {"frequency_cm-1": 600, "symmetry": "Au (∥ b)", "relative_intensity": 71, "raman_active": false, "kinetic_energy": "O 93%", "motion": "stretches Zr–O"}, {"frequency_cm-1": 624, "symmetry": "Bg", "relative_intensity": null, "raman_active": true, "kinetic_energy": "O 87%", "motion": "stretches Zr–O"}, {"frequency_cm-1": 743, "symmetry": "Ag", "relative_intensity": null, "raman_active": true, "kinetic_energy": "O 98%", "motion": "stretches Zr–O"}, {"frequency_cm-1": 816, "symmetry": "Bu (⊥ b)", "relative_intensity": 39, "raman_active": false, "kinetic_energy": "O 98%", "motion": "stretches Zr–O"}]}, "ground_state": {"method": "r²SCAN", "program": "dft", "energy_above_hull_meV_per_atom": 117, "magnetic_order": "antiferromagnetic"}, "notes_on_the_results": {"notes": ["The Born charges, as means over directions and each element's atoms, are 3.90 for Gd, 4.62 for Zr and −2.43 for O. A line's dipole needn't follow from the mean Born charges, since their principal values run from −5.58 to −0.97 for O.", "The remaining notes are on the crystal's structure and ground state.", "Another structure of this formula, one from the Materials Project in space group Fd-3m, lies 99 meV per atom below the crystal."]}, "run_times": {"this_property": ["r²SCAN finite-difference Γ-point phonons with their ground state (11 atoms, 48 k-points, spin-polarised): 7.8 min on 16 vCPUs (Intel Xeon).", "r²SCAN single point with Berry-phase polarisation, 20 runs (11 atoms, 4×4×4 k-mesh, spin-polarised): 31 to 67 s each on 4 vCPUs (Intel Xeon), summing to 15 min.", "HSE06 single point (11 atoms, 18 k-points, spin-polarised): 18 s on 16 vCPUs (AMD EPYC).", "HSE06 DFPT permittivity and Born charges with their ground state (11 atoms, 18 k-points, further k-points of its own for the field's response, spin-polarised): 6.3 min on 16 vCPUs (Intel Xeon).", "Together these used 4.9 vCPU-hours."]}}